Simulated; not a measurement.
{"formula": "LaP5", "space_group": "P2_1/m", "property": "Seebeck coefficient against doping and temperature", "of": {"carriers": "holes"}, "method": {"name": "Boltzmann equation at a constant relaxation time, on r²SCAN's bands with spin–orbit coupling", "program": "The DFT code and BoltzTraP2 26.3.1", "known_error": "In our tests on 18 doped crystals with gaps under 1 eV in r²SCAN, it missed 76 measured coefficients by 24 μV/K in the median, and nine in ten by under 100. Our checks add no k-points between the lines that a note describes, so a value can occasionally be off by several times what they show, above all where many bands cross near an edge, as in a supercell."}, "notes": ["The undoped values hang on the gap, and the coefficient above all on the assumption that electrons and holes have the same relaxation time. At 300 K they hold only for a perfect crystal, since a real one's defects can outnumber so few carriers.", "Each mass is that of one parabolic band with as many holes and the same conductivity or Seebeck coefficient. Those are of the holes alone, and count the undoped crystal's own among them.", "The values without an axis are for grains of all orientations side by side. In so low a symmetry the axes are the conductivity's principal ones, which are found anew at each doping and temperature.", "While one sign of carrier conducts, the coefficient depends on how the relaxation time changes with energy, and not on its length. The second set of values has scattering in proportion to the density of states, which in doped crystals missed measurements by more, nearly always falling short, and sometimes had the wrong sign.", "The highest power factor is sought among the dopings of 10¹⁷ to 10²¹ per cm³ that give the coefficient the carriers' own sign, and leave the Fermi level within 0.5 eV of the gap.", "Doping only moves the Fermi level in the static crystal's bands, which is crude at 10²¹ per cm³. Phonon drag and polarons are left out, and whether the crystal can be so doped or so heated isn't calculated."], "caution": "Some of these results are doubtful; see the notes after them.", "structure": {"cell": {"a": 5.575, "b": 9.707, "c": 10.023, "beta": 104.26}, "sites": [["La", "2e", 0.1183, 0.25, 0.473], ["La", "2e", 0.1465, 0.25, 0.9951], ["P", "2e", 0.5623, 0.25, 0.344], ["P", "2e", 0.588, 0.25, 0.8557], ["P", "4f", 0.0848, 0.5337, 0.842], ["P", "4f", 0.1293, 0.5409, 0.361], ["P", "4f", 0.444, 0.5846, 0.8089], ["P", "4f", 0.4719, 0.5933, 0.3095]], "relaxed_in": "r²SCAN", "starting_structure": "a calculated one from the Materials Project"}, "values": {"net_doping_per_cm3": [1e+18, 1e+19, 1e+20, 1e+21], "seebeck_coefficient_microvolt_per_K": {"300 K": [488, 305, 140, 38], "600 K": [-4, 235, 220, 71], "900 K": [-36, 15, 215, 97]}, "seebeck_coefficient_with_scattering_by_density_of_states_microvolt_per_K": {"300 K": [421, 234, 80, 29], "600 K": [15, 200, 156, 49], "900 K": [-36, 4, 161, 67]}, "seebeck_coefficient_by_axis_microvolt_per_K": {"best conducting": {"300 K": [485, 298, 132, 41], "600 K": [-9, 244, 213, 73], "900 K": [-53, 3, null, 97]}, "second": {"300 K": [500, 313, 147, 38], "600 K": [108, 295, 228, 69], "900 K": [47, 97, null, 94]}, "third": {"300 K": [443, 309, 152, 27], "600 K": [-233, -54, 214, 77], "900 K": [-183, -164, 103, 120]}}, "conductivity_over_relaxation_time_1e18_per_ohm_m_s": {"300 K": [0.038, 0.37, 3.4, 26], "600 K": [0.35, 0.47, 3.1, 25], "900 K": [1.7, 1.7, 3.2, 24]}, "conductivity_over_relaxation_time_by_axis_1e18_per_ohm_m_s": {"best conducting": {"300 K": [0.059, 0.58, 5.1, 39], "600 K": [0.49, 0.67, 4.5, 37], "900 K": [2.3, 2.3, 4.4, 35]}, "second": {"300 K": [0.048, 0.48, 4.6, 35], "600 K": [0.39, 0.6, 4.3, 33], "900 K": [1.9, 2.0, 4.4, 32]}, "third": {"300 K": [0.0071, 0.067, 0.62, 4.4], "600 K": [0.18, 0.15, 0.6, 4.5], "900 K": [0.82, 0.75, 0.75, 4.7]}}, "undoped_seebeck_coefficient_microvolt_per_K": {"300 K": null, "600 K": -42, "900 K": -42}, "undoped_seebeck_coefficient_with_scattering_by_density_of_states_microvolt_per_K": {"300 K": null, "600 K": -17, "900 K": -41}, "undoped_seebeck_coefficient_by_axis_microvolt_per_K": {"best conducting": {"300 K": null, "600 K": -54, "900 K": -59}, "second": {"300 K": 148, "600 K": 71, "900 K": 42}, "third": {"300 K": -364, "600 K": -241, "900 K": -185}}, "undoped_conductivity_over_relaxation_time_1e18_per_ohm_m_s": {"300 K": 0.0063, "600 K": 0.36, "900 K": 1.7}, "undoped_conductivity_over_relaxation_time_by_axis_1e18_per_ohm_m_s": {"best conducting": {"300 K": 0.0088, "600 K": 0.49, "900 K": 2.3}, "second": {"300 K": 0.0065, "600 K": 0.38, "900 K": 1.9}, "third": {"300 K": 0.0035, "600 K": 0.19, "900 K": 0.83}}, "undoped_carriers_of_each_sign_per_cm3": {"300 K": 8.3e+16, "600 K": 5e+18, "900 K": 2.6e+19}, "fermi_level_below_the_valence_band_top_eV": {"300 K": [-0.08, -0.02, 0.06, 0.26], "600 K": [-0.14, -0.1, 0.02, 0.25], "900 K": [-0.15, -0.13, -0.03, 0.24]}, "conductivity_mass_in_electron_masses": {"300 K": [0.75, 0.75, 0.82, 1.1], "600 K": [0.87, 0.87, 0.9, 1.1], "900 K": [0.97, 0.97, 0.99, 1.2]}, "seebeck_mass_in_electron_masses": {"300 K": [1.0, 1.1, 1.2, 1.3], "600 K": [null, 1.2, 1.3, 1.2], "900 K": [1.2, 1.2, 1.2, 1.2]}, "highest_power_factor_over_relaxation_time_1e10_W_per_m_K2_s": {"300 K": 6.9, "600 K": 18, "900 K": 27}, "doping_at_that_power_factor_per_cm3": {"300 K": 2e+20, "600 K": 3e+20, "900 K": 4e+20}, "seebeck_coefficient_at_that_power_factor_microvolt_per_K": {"300 K": 115, "600 K": 143, "900 K": 152}, "gap_of_these_bands_eV": 0.31}, "ground_state": {"method": "r²SCAN", "program": "dft", "energy_above_hull_meV_per_atom": 0, "magnetic_order": "none"}, "notes_on_the_results": {"notes": ["The undoped crystal's own electrons and holes change the coefficient by 10 μV/K or more up to 10¹⁸ per cm³ at 300 K, up to 10¹⁹ at 600 K and up to 10²⁰ at 900 K, and the second set's often at heavier doping and lower temperature too. Those values, of which some even have their sign reversed, hang on the gap, and on giving electrons and holes the same relaxation time. r²SCAN usually makes a gap too narrow. HSE06 gives these bands a gap of 0.61 eV.", "The bands have a gap of 0.31 eV, against a gap of 0.31 eV without spin–orbit coupling. r²SCAN puts empty f bands too low and filled ones too high, so these results would be unreliable if the narrow f bands of La lay near a band edge, which this calculation doesn't tell.", "Within 0.3 eV of their top, the valence bands have maxima at Γ (one valley).", "The sums count the calculated bands' states within 1.2 eV of the band edges, with BoltzTraP2's limit on the Fermi function's argument (fd._FD_XMAX) set to 60. For the second set, our script finds the mean squared velocity at each energy in bins of 0.005 meV, on up to eight randomly shifted k-meshes.", "BoltzTraP2 interpolated the bands from 836 k-points that symmetry leaves distinct, and misses further points near the edges by about 1 meV. The crystal's lattice planes lie up to 9.7 Å apart, so each k-point near a band edge was put on a line of 12 across the zone, at right angles to those planes. As a check, the sums were repeated with lines of half as many, and with a Fourier series that is smoother from one line to the next, each time with other random shifts. That changes the given tables of Seebeck coefficients and conductivities by 4% or less, with a coefficient's size taken as at least 86 μV/K and at most 500. Any that it changes by over 5%, or doesn't give, is null, as is an axis's coefficient wherever its conductivity is. So is any mass or power factor that rests on one, or itself changes by over 10%, or whose best doping isn't settled. A Seebeck mass is also null where the coefficient is under 10 μV/K in size.", "The remaining notes are on the crystal's structure and ground state.", "In r²SCAN, a gap as narrow as this crystal's is often half the real one, or less."]}, "run_times": {"this_property": ["r²SCAN+SOC single point with band energies, 5 runs (24 atoms, 45 k-points): from 68 s (bands at 29 k-points) to 12 min (bands at 246 k-points) on 16 vCPUs, summing to 25 min.", "BoltzTraP2, band interpolation and Boltzmann transport, 3 runs (24 atoms, 13 bands): from 6 s to 11 s (both of those: 836 irreducible k-points) on 4 vCPUs (Intel Xeon), summing to 26 s.", "BoltzTraP2, band interpolation and search for valleys (24 atoms, 13 bands, 350 irreducible k-points): 2 s on 4 vCPUs (AMD EPYC).", "Together these used 6.8 vCPU-hours."]}}